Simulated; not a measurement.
{"formula": "Lu3TlC", "space_group": "Pm-3m", "property": "Seebeck coefficient against doping and temperature", "of": {"carriers": "holes"}, "method": {"name": "Boltzmann equation at a constant relaxation time, on HSE06's bands with spin–orbit coupling, as our own script fitted them to its levels and r²SCAN's", "program": "The DFT code and BoltzTraP2 26.3.1", "known_error": "In our tests on five undoped semimetals at 300 K, it had the wrong sign in two, and missed the measured coefficients by 8 to 79 μV/K, while it gave another, Fe₂VAl, a false gap of about 1 eV. In later tests with the DFT code on ScAs and WSi₂, whose bands overlap by over 1 eV, it had the right signs, and missed their small coefficients by up to 7 μV/K. Our only test on a doped crystal whose bands overlap by over 0.1 eV in r²SCAN was Cu₃SbSe₄, which is really a semiconductor, and there it missed measured coefficients by up to 370 μV/K."}, "notes": ["BoltzTraP2 interpolated the bands from 247 k-points that symmetry leaves distinct, and misses further points near the edges by about 1 meV.", "Each mass is that of one parabolic band with as many holes and the same conductivity or Seebeck coefficient. Those are of the holes alone, and count the undoped crystal's own among them.", "While one sign of carrier conducts, the coefficient depends on how the relaxation time changes with energy, and not on its length. The second set of values has scattering in proportion to the density of states, which in doped crystals missed measurements by more, nearly always falling short, and sometimes had the wrong sign. Among undoped semimetals it had the measured sign in CoSi, NbP, NbAs, TaAs and ScAs, but on r²SCAN's bands not in Fe₂VAl.", "Doping only moves the Fermi level in the static crystal's bands, which is crude at 10²¹ per cm³. Phonon drag and polarons are left out, and whether the crystal can be so doped or so heated isn't calculated."], "caution": "Some of these results are doubtful; see the notes after them.", "values": {"net_doping_per_cm3": [1e+18, 1e+19, 1e+20, 1e+21], "seebeck_coefficient_microvolt_per_K": {"300 K": [-58, -53, 32, 37], "600 K": [-53, -49, 11, 70], "900 K": [-39, -36, -1, 94]}, "seebeck_coefficient_with_scattering_by_density_of_states_microvolt_per_K": {"300 K": [30, 29, -19, -21], "600 K": [7, 6, -9, -18], "900 K": [-7, -7, -12, -22]}, "conductivity_over_relaxation_time_1e18_per_ohm_m_s": {"300 K": [11, 10, 9.3, 37], "600 K": [13, 13, 12, 36], "900 K": [17, 17, 17, 36]}, "undoped_seebeck_coefficient_microvolt_per_K": {"300 K": -59, "600 K": -54, "900 K": -39}, "undoped_seebeck_coefficient_with_scattering_by_density_of_states_microvolt_per_K": {"300 K": 30, "600 K": 7, "900 K": -7}, "undoped_conductivity_over_relaxation_time_1e18_per_ohm_m_s": {"300 K": 11, "600 K": 13, "900 K": 18}, "undoped_carriers_of_each_sign_per_cm3": {"300 K": 4.5e+19, "600 K": 7.3e+19, "900 K": 1.2e+20}, "fermi_level_below_the_valence_band_top_eV": {"300 K": [0.23, 0.24, 0.33, 0.59], "600 K": [0.25, 0.26, 0.31, 0.57], "900 K": [0.26, 0.26, 0.3, 0.54]}, "conductivity_mass_in_electron_masses": {"300 K": [0.24, 0.25, 0.33, 0.77], "600 K": [0.31, 0.32, 0.38, 0.78], "900 K": [0.43, 0.43, 0.47, 0.8]}, "seebeck_mass_in_electron_masses": {"300 K": [0.19, 0.19, 0.37, 1.2], "600 K": [0.31, 0.32, 0.42, 1.2], "900 K": [0.48, 0.48, 0.56, 1.2]}, "highest_power_factor_over_relaxation_time_1e10_W_per_m_K2_s": {"300 K": 5.0, "600 K": 18, "900 K": 32}, "doping_at_that_power_factor_per_cm3": {"300 K": 1e+21, "600 K": 1e+21, "900 K": 1e+21}, "seebeck_coefficient_at_that_power_factor_microvolt_per_K": {"300 K": 37, "600 K": 70, "900 K": 94}, "overlap_of_these_bands_eV": 0.31}, "structure": {"cell": {"a": 4.75}, "sites": [["Lu", "3c", 0, 0.5, 0.5], ["Tl", "1a", 0, 0, 0], ["C", "1b", 0.5, 0.5, 0.5]], "relaxed_in": "r²SCAN", "starting_structure": "a calculated one from the Materials Project"}, "ground_state": {"method": "r²SCAN", "program": "dft", "energy_above_hull_meV_per_atom": 0, "magnetic_order": "none"}, "notes_on_the_results": {"notes": ["The bands are r²SCAN's, corrected by a fit to HSE06's own levels at 53 k-points. Near the edges the fit misses a point that is left out of it by about 4 meV, on average.", "The bands have an overlap of 0.31 eV, against an overlap of 0.22 eV in r²SCAN with spin–orbit coupling. A narrow gap or an overlap can change much with the method, and these results with it. HSE06 was made self-consistent on a thin k-mesh, which can widen a narrow gap by about 0.05 eV.", "Within 0.3 eV of their top, the valence bands have maxima at Γ (one valley).", "If the real crystal has a gap, even HSE06 may leave it too narrow or closed, since the structure was relaxed without one, which can move the bonds that set it.", "The undoped crystal's own electrons and holes change the coefficient by 10 μV/K or more up to 10²⁰ per cm³ at 300 K, up to 10²⁰ at 600 K and up to 10²⁰ at 900 K, and the second set's often at heavier doping and lower temperature too. Those values, of which some even have their sign reversed, hang on the overlap, and on giving electrons and holes the same relaxation time.", "The undoped values hang on the overlap, and the coefficient above all on the assumption that electrons and holes have the same relaxation time. At 300 and 600 K the two sets disagree even in its sign, so the bands alone don't settle it.", "The highest power factor is sought among the dopings of 10¹⁷ to 10²¹ per cm³ that give the coefficient the carriers' own sign, and leave the Fermi level within 0.5 eV of the overlap. At 300, 600 and 900 K it is still rising at one of those limits. At 300, 600 and 900 K its coefficient is under 100 μV/K in size, so the carriers' own conduction of heat would leave a poor thermoelectric."]}, "run_times": {"this_property": ["r²SCAN+SOC single point with band energies, 2 runs (5 atoms, 500 k-points): 20 s (bands at 6 k-points) and 26 s (bands at 28 k-points) on 4 vCPUs (Intel Xeon).", "r²SCAN+SOC single point with band energies, 4 runs (5 atoms, 500 k-points): from 11 s (bands at 55 k-points) to 13 s (bands at 70 k-points) on 16 vCPUs (AMD EPYC), summing to 48 s.", "Gaussian-process model of a hybrid's correction to the bands, 3 runs: 1 to 2 s each on 4 vCPUs (Intel Xeon), summing to 4 s.", "HSE06+SOC single point with band energies, 2 runs (5 atoms, 32 k-points, light settings): 26 s (bands at 27 k-points) and 33 s (bands at 20 k-points) on 16 vCPUs (AMD EPYC).", "BoltzTraP2, band interpolation and Boltzmann transport (5 atoms, 7 bands, 247 irreducible k-points): 11 s on 4 vCPUs (Intel Xeon).", "BoltzTraP2, band interpolation and search for valleys (5 atoms, 7 bands, 247 irreducible k-points): 11 s on 4 vCPUs (AMD EPYC).", "Together these used 33 vCPU-minutes."]}}